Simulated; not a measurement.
{"title": "Diffusion of Be through Ti, by vacancies", "series": ["Be in elemental metals, on the host's site", "Guests in Ti, on the host's site"], "method": "Plane-wave PAW DFT in our DFT code, in a neutral periodic cell of the ideal crystal, of fixed size, at 0 K, with no zero-point energy or spin–orbit coupling. The learned potential PET-OMat-S 1.0 proposed starting structures, and gives none of the values. r²SCAN relaxed them with quicker settings: a 2×2×2 k-mesh, a smearing of 0.2 eV, coarser grids, larger cores for a host's late metals, and plane waves that fade out around 390 eV. r²SCAN's energies are single points at those structures, on a 6×6×5 mesh (interpolated from a coarser one) with that cutoff at 390 eV and a search for lower electronic and magnetic states, and are extrapolated from a smearing of 0.1 eV to none. PBEsol, RPBE and optB86b-vdW gave single points on the coarse mesh, with spin only where r²SCAN has moments and with those structures stretched to each one's own lattice, and take r²SCAN's correction for the mesh.", "search": "The potential found 9 forms and tried 61 paths between them. r²SCAN then made 10 relaxations, screened the saddles that could matter by single points, and made 4 climbing-image elastic bands, from bent starts. No saddle's vibrations were calculated. The search allows one vacancy, within 5.2 Å of the guest, and at most one host atom on a wrong site, so it leaves out clusters of vacancies. This is diffusion through the perfect lattice, while in a real film grain boundaries are often much faster.", "definitions": "The migration barrier is the highest saddle of the lowest path found on which the guest can travel without end, over the defect's lowest form. The pair has to travel as a whole, so the vacancy must also get round the guest, or leave it and come back. A binding energy is positive where the two attract. The activation energies are the highest saddle over the lone guest on its site, with and without the cost of making the vacancy, and hold at low temperature while few guests are paired. But where a vacancy costs less than the binding energy, most guests on these sites are paired in equilibrium, so the one with equilibrium vacancies counts from the pair, and equals the migration barrier. Clusters aren't allowed for. A guest that prefers another sort of site has to pay that difference too. A removed host atom joins the host. A relaxation volume is by how much the defect would swell the crystal at a fixed shape (which the bulk modulus also assumes), and directions are on the conventional cell's three axes.", "known_errors": "Against measurements, the main method's activation energies were 7% off on average (0.23 eV, and at worst 32% too low, for Pt in Pt) for self-diffusion in 9 metals, and 6% off on average (0.22 eV, and at worst 17% too high, for Al in Zr) for 14 solutes in Ni, W, Ti and Zr. Differences between guests in one host were off by 0.28 eV, which is 74% of their mean size, and 10 of the 11 over 0.3 eV had the right sign. That misses our mark for the differences. The barrier wasn't checked apart from the other terms. In tests, a final mesh 1.6 times as dense moved 9 barriers by 0.01 eV on average (0.4% of their size, and 0.03 eV at most), and 21 vacancies' formation energies by 0.03 eV on average (1.4% of their size, and 0.13 eV at most). Cells of twice the size moved 14 barriers by 0.09 eV on average (3.0% of their size, and 0.39 eV at most), and 12 vacancies' formation energies by 0.07 eV on average (2.3% of their size, and 0.29 eV at most). VASP in our DFT code's place moved 7 barriers by 0.01 eV on average (0.3% of their size, and 0.02 eV at most), and 4 vacancies' formation energies by 0.01 eV on average (0.3% of their size, and 0.02 eV at most). The search can miss a lower path or form. Of 53 routes that a test searched again, twice as hard and with other potentials, 4 ended with a saddle or a resting form over 0.1 eV lower, and 2 with one that much higher, by up to 23% of the barrier. Binding energies are less sure in proportion. The denser mesh moved 7 of them by 0.03 eV on average (9% of their size, and 0.06 eV at most), and the larger cells moved 10 by 0.04 eV (10%, and 0.14 eV at most).", "host": {"name": "Ti", "structure": "hexagonal close-packed", "space_group": "P6_3/mmc (194)", "r²SCAN lattice constants, Å": [2.936, 2.936, 4.639], "r²SCAN bulk modulus, GPa": 117, "supercell": "96 sites, at least 11.74 Å from their images"}, "values": {"migration barrier, eV": {"r²SCAN": 1.07, "PBEsol": 0.99, "RPBE": 0.94, "optB86b-vdW": 0.94}, "vacancy's formation energy, eV": {"r²SCAN": 2.34, "PBEsol": 2.22, "RPBE": 2.08, "optB86b-vdW": 2.18}, "activation energy with equilibrium vacancies, eV": {"r²SCAN": 3.37, "PBEsol": 3.19, "RPBE": 3.01, "optB86b-vdW": 3.11}, "binding energy of the lowest pair, eV": {"r²SCAN": 0.04, "PBEsol": 0.01, "RPBE": 0.01, "optB86b-vdW": 0.01}, "activation energy at a fixed concentration of vacancies, eV": {"r²SCAN": 1.03, "PBEsol": 0.98, "RPBE": 0.92, "optB86b-vdW": 0.93}, "r²SCAN binding energy of a pair 5.09 Å apart, partly with the quicker settings, eV": 0.0, "the path's highest hop that moves the guest": {"in which": "the guest moves 3.2 Å", "its top over the lowest pair, eV": {"r²SCAN": 1.07, "PBEsol": 0.99, "RPBE": 0.94, "optB86b-vdW": 0.94}}, "directions": "That barrier is for travel within the (0 0 1) plane or any equivalent. A vacancy that goes further than 5.2 Å from the guest wasn't tried, and might open more directions at that barrier.", "migration barrier in all three dimensions (an upper bound), eV": {"r²SCAN": 1.28, "PBEsol": 1.17, "RPBE": 1.11, "optB86b-vdW": 1.1}, "agreement": "r²SCAN, PBEsol, RPBE and optB86b-vdW put the migration barrier from 0.94 to 1.07 eV, a spread of 12% of r²SCAN's value."}, "rates": {"about": "Each is log₁₀ of a rate in s⁻¹, as ν exp(−E/kT) with that functional's energy. ν is 7.2 THz, the frequency in a sine-shaped well of the limiting hop's r²SCAN height, length and mass. That leaves out the entropy and the number of equivalent hops, which can add two or more decades, and an error of 0.1 eV is 0.75 decades at 400 °C.", "one pair's passages over the highest saddle": {"100 °C": {"r²SCAN": -1.5, "PBEsol": -0.5, "RPBE": 0.2, "optB86b-vdW": 0.1}, "400 °C": {"r²SCAN": 4.9, "PBEsol": 5.4, "RPBE": 5.8, "optB86b-vdW": 5.8}, "800 °C": {"r²SCAN": 7.8, "PBEsol": 8.2, "RPBE": 8.5, "optB86b-vdW": 8.4}}, "one guest atom's, with equilibrium vacancies": {"100 °C": {"r²SCAN": -32.6, "PBEsol": -30.3, "RPBE": -27.8, "optB86b-vdW": -29.1}, "400 °C": {"r²SCAN": -12.3, "PBEsol": -11.0, "RPBE": -9.7, "optB86b-vdW": -10.4}, "800 °C": {"r²SCAN": -2.9, "PBEsol": -2.1, "RPBE": -1.3, "optB86b-vdW": -1.7}}}, "the lowest form, in r²SCAN": {"form": "The guest is on a site of Ti, 0.11 Å from its centre. Empty site: Ti (3.0 Å from the guest).", "guest's nearest atoms' distances, Å": {"Ti": [2.72, 2.72, 2.73, 2.82, 2.82, 2.82, 2.82, 2.86, 2.86, 2.92, 2.92]}, "guest's moment, μB": 0.02, "relaxation volume, Å³": -14.0, "atoms around the guest (x y z from it, Å)": "Ti 1.49 -0.86 -2.10; Ti 0.06 1.61 -2.20; Ti -1.36 -0.86 -2.20; Ti 0.17 1.57 2.33; Ti -1.27 -0.94 2.33; Ti -1.40 2.44 0.10; Ti -2.82 -0.01 0.10; Ti 1.41 -2.48 0.18; Ti 2.86 0.02 0.17; Ti 1.54 2.48 0.05; Ti -1.38 -2.57 0.05"}, "the highest saddle, in r²SCAN": {"on a hop in which": "the guest moves 3.2 Å", "guest's nearest atoms' distances, Å": {"Ti": [2.47, 2.71, 2.71, 2.8, 2.92, 2.92, 2.92, 2.92]}, "guest's moment, μB": 0.0, "relaxation volume, Å³": -11.8, "atoms around the guest (x y z from it, Å)": "Ti 0.00 2.47 0.00; Ti 0.00 -1.29 -2.38; Ti 0.00 -1.29 2.38; Ti 0.00 -2.80 0.00; Ti -1.43 1.31 -2.18; Ti 1.43 1.31 -2.18; Ti -1.43 1.31 2.18; Ti 1.43 1.31 2.18"}, "path": {"about": "Energies here are r²SCAN's with the quicker settings, over form A, which is the lowest with the final ones. These hops can be repeated without end, and each round advances the guest by 2.54 Å along [1 2 0] on average.", "forms": {"A": {"energy, eV": 0.0, "form": "The guest is on a site of Ti, 0.11 Å from its centre. Empty site: Ti (3.0 Å from the guest)."}, "B": {"energy, eV": -0.02, "form": "The guest is on a site of Ti, 0.06 Å from its centre. Empty site: Ti (4.0 Å from the guest)."}, "C": {"energy, eV": 0.05, "form": "The guest is on a site of Ti, 0.15 Å from its centre. Empty site: Ti (3.1 Å from the guest)."}}, "hops": [{"from": "B", "to": "A", "in which": "an atom of Ti moves 3.07 Å", "top, eV": 0.62}, {"from": "A", "to": "C", "in which": "an atom of Ti moves 2.66 Å", "top, eV": 0.45}, {"from": "C", "to": "C", "in which": "the guest moves 3.2 Å", "top, eV": 1.02}, {"from": "C", "to": "A", "in which": "an atom of Ti moves 2.66 Å", "top, eV": 0.45}, {"from": "A", "to": "B", "in which": "an atom of Ti moves 3.07 Å", "top, eV": 0.62}]}, "run_times": ["r²SCAN relaxation of the perfect supercell, in our DFT code (96 atoms): 96 s on 16 vCPUs (AMD EPYC).", "r²SCAN single points at the full cutoff, on the fine mesh with a search for lower electronic states, and on the coarse mesh, in our DFT code, 2 runs (95 to 96 atoms): 514 to 851 s each on 16 vCPUs (AMD EPYC).", "single points in PBEsol, RPBE, optB86b-vdW, in our DFT code, 2 runs (95 to 96 atoms): 118 to 123 s each on 8 vCPUs (AMD EPYC).", "relaxations of a reference crystal or molecule in each functional, in our DFT code, 4 runs (2 atoms): 5 to 12 s each on 8 vCPUs (AMD EPYC).", "a search for forms and paths with the learned potential PET-OMat-S 1.0, which only proposes structures (95 atoms): 389 s on 8 vCPUs (AMD EPYC).", "a stretch of the search for the lowest path, which is many r²SCAN relaxations and elastic bands, in our DFT code (95 atoms): 105 s on one H100.", "r²SCAN single points at the full cutoff, on the fine mesh with a search for lower electronic states, and on the coarse mesh, in our DFT code, 5 runs (95 to 96 atoms): 36 to 125 s each on one H100.", "single points in PBEsol, RPBE, optB86b-vdW, in our DFT code, 2 runs (95 to 96 atoms): 10 to 55 s each on one H100.", "a search for single sites' forms with the learned potential PET-OMat-S 1.0, which only proposes structures, 2 runs (95 to 96 atoms): 88 to 112 s each on 4 vCPUs (AMD EPYC).", "r²SCAN relaxations of one site, in our DFT code, 2 runs (95 to 96 atoms): 160 to 255 s each on 8 vCPUs (AMD EPYC, AMD EPYC 9755)."]}